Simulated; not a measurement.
{"formula": "SrIrO3", "space_group": "Pnma", "property": "electric field gradients and quadrupole couplings", "method": {"name": "r²SCAN", "program": "dft", "known_error": "These runs use the DFT code's usual PAW data, as the ground state did."}, "notes": ["The gradients are for atoms at rest. Vzz is the tensor's principal value of largest size. A coupling is the size of eQVzz/h, for the isotope's tabulated quadrupole moment Q (Stone, IAEA, INDC(NDS)-0833, 2021). A site's number counts its element's sites in the structure's order.", "Spin–orbit coupling is left out, which can move the gradients at and beside Ir. In our tests it moved some heavy elements' by next to nothing, and Bi's in Bi₂Se₃ by over half.", "The gradients are those of the magnetic state, whose order, uneven filling of the orbitals or slight distortion can give a site a gradient or an asymmetry that the structure's symmetry forbids. Where it makes a site's atoms differ, the largest is given. An NQR line leaves out the hyperfine field of that order, which would split it.", "The gradient at Ir depends on how its open d shell is filled, which spin–orbit coupling, left out here, can change. In our tests on four salts of Fe with nearly degenerate d orbitals, the splittings were mostly 1.6 to 3 times too large.", "The remaining notes are on the crystal's structure and ground state.", "A real form can lie above another if it is made at high pressure or temperature. DFT can also misrank two forms, as r²SCAN puts rutile above anatase, and hcp Co above bcc.", "Without a U, r²SCAN can turn an insulating oxide or halide with moments into a metal.", "r²SCAN can give a metal moments that are too large, or that the real one lacks, and can choose the wrong order."], "caution": "Some of these results are doubtful; see the notes after them.", "structure": {"cell": {"a": 5.589, "b": 7.888, "c": 5.58}, "sites": [["Sr", "4c", 0.0378, 0.25, 0.4934], ["Ir", "4a", 0, 0, 0], ["O", "4c", 0.4876, 0.25, 0.5747], ["O", "8d", 0.2082, 0.5383, 0.7081]], "relaxed_in": "r²SCAN", "starting_structure": "a calculated one from the Materials Project"}, "values": {"sites": {"Sr": {"Vzz_1e21_V_per_m2": -4.79, "asymmetry": 0.96, "isotope": "87Sr", "quadrupole_coupling_size_MHz": 35.3, "highest_NQR_line_MHz": 5.42}, "Ir": {"Vzz_1e21_V_per_m2": 9.21, "asymmetry": 0.36, "Vzz_axis": "at 49° to its shortest bond (to O)", "isotope": "191Ir", "quadrupole_coupling_size_MHz": 182, "highest_NQR_line_MHz": 92.9}, "O1": {"Vzz_1e21_V_per_m2": 13.2, "asymmetry": 0.02, "isotope": "17O", "quadrupole_coupling_size_MHz": 8.18, "highest_NQR_line_MHz": 2.46}, "O2": {"Vzz_1e21_V_per_m2": 13.2, "asymmetry": 0.08, "isotope": "17O", "quadrupole_coupling_size_MHz": 8.16, "highest_NQR_line_MHz": 2.45}}}, "ground_state": {"method": "r²SCAN", "program": "dft", "energy_above_hull_meV_per_atom": 50, "magnetic_order": "ferromagnetic"}, "notes_on_the_results": {"notes": ["By Löwdin's projections in the DFT code, Ir's d orbitals hold 7.04 electrons, and dxy + dx²−y² − (dxz + dyz)/2 − dz² is +0.11, with z along the axis of Vzz. These counts move charge from anions to cations, so they compare only between sites with like neighbours, and to about 0.03 electron. A positive imbalance makes Vzz more positive, but uneven p orbitals, which aren't counted, often outweigh it.", "The gradient at Ir is less sure than the known error says.", "At Sr, O1 and O2, a coarser mesh of k-points may change the gradient by up to a quarter, or by 0.04 × 10²¹ V/m² where it is small.", "Where the asymmetry is near 1, Vzz's sign and axis say little.", "The remaining notes are on the crystal's structure and ground state.", "The crystal lies 50 meV per atom above another structure of this formula, one built by analogy with a form of CaIrO₃, in space group Cmcm."]}, "run_times": {"this_property": ["r²SCAN single point with electric field gradients (20 atoms, 768 k-points, spin-polarised): 2.1 min on 16 vCPUs (Intel Xeon).", "r²SCAN single point with electric field gradients on a coarser k-mesh as a check (20 atoms, 350 k-points, spin-polarised): 1.8 min on 4 vCPUs (Intel Xeon).", "r²SCAN single point (20 atoms, 400 k-points, spin-polarised): 34 s on 16 vCPUs (AMD EPYC).", "Together these used 49 vCPU-minutes."]}}